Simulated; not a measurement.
{"formula": "Al5As3S3", "space_group": "Pmm2", "property": "point defect", "of": {"defect": "F on S's site", "site": ["S", "1b", 0, 0.5, 0.8066]}, "method": {"name": "DD-RSH-CAM supercell at one k-point, with the atoms held where r²SCAN left them after a search in PBEsol, and corrected for its size", "program": "VASP 6.6.1, with our DFT code for the band gap and the permittivities, and pydefect 0.10.1 for the correction", "known_error": "Seventeen donors' levels were 0.19 eV from measured ones on average, but the six deeper than 0.1 eV were 0.4 off and the worst 1.7."}, "notes": ["Charges from +1 to −1 were calculated, in a supercell of 55 atoms whose images lie 9.6 Å apart. There, at one mean-value k-point, away from Γ, VASP relaxed eleven defect structures with PBEsol, and then, with r²SCAN, the best at each charge that the defect held. A relaxation stops, often at its first step in the second functional, once it is predicted to gain under 4 meV more in the first or 8 meV in the second, and that gain is counted. One that runs out of steps may have up to 50 meV left. The size correction (after Kumagai and Oba) uses a static permittivity of 8.0 to 9.6 by axis. Of two sites it is on the one that is lowest at a charge of +1, by 0.69 eV in PBEsol. Its other charges were started only there, and on another site its levels may differ.", "VASP then ran DD-RSH-CAM on four of the defect's structures and on the perfect cell, with the atoms held. Those are the states that were stable in r²SCAN or might become so, and the hybrid hasn't tested any other charge. The valence-band top is the perfect cell's highest level, moved by r²SCAN's step from its k-point to the true top, and the gap of 2.7 eV is DD-RSH-CAM's by our DFT code. DD-RSH-CAM's share of exact exchange falls from 100% at short range to 16% at long range, which is the inverse of the crystal's electronic permittivity, and is half way between at 0.4 Å.", "Only the nearest neighbours are listed, so longer bonds may be left out.", "The remaining notes are on the crystal's structure and ground state.", "The gap in r²SCAN is typically 20 to 30% too narrow, by our tests."], "values": {"host_band_gap_eV": 2.67, "stable_charges": [1, -1], "transition_levels": [{"charges": "+1/-1", "above_valence_band_eV": 2.38, "below_conduction_band_eV": 0.29}]}, "structure": {"cell": {"a": 3.878, "b": 11.617, "c": 5.583}, "sites": [["Al", "1a", 0, 0, 0], ["Al", "2g", 0, 0.3462, 0.0311], ["Al", "2h", 0.5, 0.1755, 0.5045], ["As", "1c", 0.5, 0, 0.2621], ["As", "2g", 0, 0.178, 0.7641], ["S", "1b", 0, 0.5, 0.8066], ["S", "2h", 0.5, 0.3367, 0.2687]], "relaxed_in": "r²SCAN", "starting_structure": "a calculated one, made by putting other elements into a structure from the Materials Project or the Crystallography Open Database and relaxing it with the learned potential PET-OMat"}, "ground_state": {"method": "r²SCAN", "program": "our DFT code", "energy_above_hull_meV_per_atom": 25, "magnetic_order": "none"}, "notes_on_the_results": {"notes": ["As the Fermi level rises through the gap, the defect's charge goes from +1 to −1. (+1/−1) lies 2.38 eV above the valence-band top and 0.29 eV below the conduction-band bottom. It takes more than one electron at once (negative U), and there the charge 0 lies 0.22 eV higher by a hydrogen-like estimate.", "Counting from the valence-band top, the study from r²SCAN's energies, in HSE06's gap of 2.3 eV, has (+1/−1) at 2.04 eV. That puts (+1/−1) 0.26 eV below HSE06's conduction-band bottom.", "At a charge of +1, it has 2 Al at 1.85 Å, where S had 2 Al at 2.18 Å, and lies 0.9 Å off the site. At a charge of −1, it has 1 Al at 1.70 Å, where S had 2 Al at 2.18 Å (of which 1 Al is now 3.12 Å away), and lies 1.2 Å off the site."]}, "run_times": {"this_property": ["Our DFT code, r²SCAN DFPT permittivity and Born charges with their ground state (11 atoms, 64 k-points, further k-points of its own for the field's response): 61 s on 4 vCPUs (AMD EPYC 9R45).", "Our DFT code, RPA@r²SCAN dielectric matrix at one q-point with its ground state (11 atoms, 4 k-points, 1,049 empty bands, 150 eV screening cutoff): 30 s on 16 vCPUs (AMD EPYC).", "Our DFT code, DD-RSH-CAM single point (11 atoms, 32 k-points): 51 s on 16 vCPUs (Intel Xeon).", "Our DFT code, DD-RSH-CAM's screened stand-in single point with band energies (11 atoms, 32 k-points, bands at 4 k-points): 63 s on 16 vCPUs (AMD EPYC).", "Our DFT code, r²SCAN single point (11 atoms, 32 k-points): 7 s on 4 vCPUs (AMD EPYC).", "Our DFT code, HSE06 single point with band energies (11 atoms, 32 k-points, bands at 4 k-points): 83 s on 16 vCPUs (AMD EPYC).", "Our DFT code, r²SCAN single point with band energies (11 atoms, 72 k-points, bands at 4 k-points): 14 s on 4 vCPUs (AMD EPYC).", "Our DFT code, r²SCAN DFPT Γ-point phonons, permittivity and Born charges with their ground state (11 atoms, 64 k-points, further k-points of its own for the field's response): 47 s on 16 vCPUs (AMD EPYC).", "pydefect, finite-size charge corrections, 15 runs: 2 to 4 s each on 4 vCPUs, summing to 34 s.", "Its runs, timed or not, include those on the perfect crystal, and the semilocal search for the defect's structures."]}}